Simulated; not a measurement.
{"formula": "Sc9In2Al", "space_group": "P4/mmm", "property": "orbital make-up of the electronic states", "method": {"name": "r²SCAN, with Löwdin's projections of the states", "program": "our DFT code", "known_error": "In our tests on 61 crystals, our DFT code and VASP agreed within 0.05 eV on a centre and 1 point on a share nine times in ten, but another choice of orbitals often changes a share by 10 to 60% of itself, and typically moves a centre by 0.1 eV, or by 0.3 for an early metal's d and 0.7 for a metal's p."}, "notes": ["Our DFT code projects the states on free atoms' orbitals, made orthogonal by Löwdin's method, and our own script averages over energy, so counts and shares are approximate.", "A shell's centre is the mean energy of the middle 80% of its filled states, over all its element's atoms, and its marks are the means around their 10% and 90% points. Its count includes its share of the bonds, so a formally empty shell has one too.", "Energies are from the Fermi level, and states are counted down to −17 eV. A shell may have gaps between its marks, so its centre is a mean and needn't be a level. Weight in a distant band can pull a mark far out, and the centre too.", "Densities of states are of both spins, and are converged to about 5%, except beside narrow peaks and in dips. Those at the Fermi level are averaged over about 0.1 eV, so beside a steep edge they take in its tail.", "The rest of the states lies in shells that aren't named, such as most elements' outer s, or in no orbital, as between the atoms. Most metals' empty p shells aren't projected on, so their neighbours' counts and shares take in part of that weight.", "The d shell of Sc is wide enough to take in part of the neighbours' states, so its weight in the filled states and at the Fermi level can be too high.", "These states are calculated without spin–orbit coupling, which would split In 5p.", "The remaining notes are on the crystal's structure and ground state.", "r²SCAN can give a metal moments that are too large, or that the real one lacks, and can choose the wrong order."], "structure": {"cell": {"a": 4.498, "c": 13.493}, "sites": [["Sc", "1a", 0, 0, 0], ["Sc", "2e", 0, 0.5, 0.5], ["Sc", "2g", 0, 0, 0.3319], ["Sc", "4i", 0, 0.5, 0.1623], ["In", "2h", 0.5, 0.5, 0.3317], ["Al", "1c", 0.5, 0.5, 0]], "relaxed_in": "r²SCAN", "starting_structure": "a calculated one from the Alexandria database"}, "values": {"filled_shells": {"Sc 3d": {"electrons_per_atom": 1.8, "centre_eV": -1.07, "lower_mark_eV": -3.2, "upper_mark_eV": -0.2}, "In 5s": {"electrons_per_atom": 1.2, "centre_eV": -5.91, "lower_mark_eV": -6.8, "upper_mark_eV": -3.6}, "In 5p": {"electrons_per_atom": 2.9, "centre_eV": -1.93, "lower_mark_eV": -3.6, "upper_mark_eV": -0.8}, "Al 3p": {"electrons_per_atom": 2.8, "centre_eV": -1.83, "lower_mark_eV": -3.5, "upper_mark_eV": -0.8}}, "states_at_the_fermi_level_per_eV_per_atom": 0.64, "mean_states_per_eV_per_atom_in_ranges_from_the_fermi_level": {"−1.5 to 0 eV": 1.01, "−0.3 to 0 eV": 0.96, "0 to 0.3 eV": 0.75, "0 to 1.5 eV": 1.12}, "shares_at_the_fermi_level_percent": {"Sc 3d": 83, "In 5p": 4, "Al 3p": 2, "the rest": 10}, "states_at_the_fermi_level_per_eV_per_atom_of_its_element": {"Sc 3d": 0.72, "In 5s": 0.003, "In 5p": 0.15, "Al 3p": 0.17}}, "ground_state": {"method": "r²SCAN", "program": "our DFT code", "energy_above_hull_meV_per_atom": 24, "magnetic_order": "ferromagnetic"}, "notes_on_the_results": {"notes": ["Within 1.5 eV of the Fermi level the density of states, per eV and atom and averaged over about 0.1 eV, is highest (1.91) at +0.95 eV. It stays above half of that from +0.48 to +1.23 eV. Within 1.5 eV of the Fermi level it is lowest (0.60) at the lower end of that range."]}, "run_times": {"this_property": ["Our DFT code, r²SCAN single point with density of states (12 atoms, 192 k-points, 1,125-point k-mesh for the density of states, spin-polarised): 43 s on 16 vCPUs (AMD EPYC)."]}}